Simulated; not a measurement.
{"formula": "Zn3Se2S", "space_group": "Cc", "property": "point defect", "of": {"defect": "interstitial H"}, "method": {"name": "HSE06 supercell at one k-point, with the atoms held where r²SCAN left them after a search in PBEsol, and corrected for its size", "program": "VASP 6.6.1, with our DFT code for the band gap and the permittivities, and pydefect 0.10.1 for the correction", "known_error": "Hydrogen's levels were 0.09 eV from measured ones on average in eight semiconductors."}, "notes": ["Charges from +1 to −1 were calculated, in a supercell of 48 atoms whose images lie 10.4 Å apart. There, at one mean-value k-point, away from Γ, VASP relaxed eleven defect structures with PBEsol, and then, with r²SCAN, the best at each charge that the defect held. A relaxation stops, often at its first step in the second functional, once it is predicted to gain under 4 meV more in the first or 8 meV in the second, and that gain is counted. One that runs out of steps may have up to 50 meV left. The size correction (after Kumagai and Oba) uses a static permittivity of 9.2.", "Only its likeliest places were calculated, so a lower one may have been missed. Only the nearest neighbours are listed, so longer bonds may be left out.", "The remaining notes are on the crystal's structure and ground state.", "The gap in r²SCAN is typically 20 to 30% too narrow, by our tests."], "caution": "Some of these results are doubtful; see the notes after them.", "values": {"host_band_gap_eV": 2.67, "stable_charges": [1, -1], "transition_levels": [{"charges": "+1/-1", "above_valence_band_eV": 1.85, "below_conduction_band_eV": 0.82}]}, "structure": {"cell": {"a": 6.825, "b": 11.823, "c": 6.822, "beta": 109.44}, "sites": [["Zn", "4a", 0, 0.0775, 0], ["Zn", "4a", 0.0034, 0.2432, 0.513], ["Zn", "4a", 0.0186, 0.4165, 0.0135], ["Se", "4a", 0.3817, 0.084, 0.1335], ["Se", "4a", 0.3826, 0.2521, 0.6334], ["S", "4a", 0.3823, 0.4187, 0.1342]], "relaxed_in": "r²SCAN", "starting_structure": "a calculated one from the Alexandria database"}, "ground_state": {"method": "r²SCAN", "program": "our DFT code", "energy_above_hull_meV_per_atom": 5, "magnetic_order": "none"}, "notes_on_the_results": {"notes": ["VASP then ran HSE06 on four of the defect's structures and on the perfect cell, with the atoms held. Those are the states that were stable in r²SCAN or might become so, and the hybrid hasn't tested any other charge. The valence-band top is the perfect cell's highest level, moved by r²SCAN's step from its k-point to the true top, and the gap of 2.7 eV is HSE06's by our DFT code.", "As the Fermi level rises through the gap, the defect's charge goes from +1 to −1. (+1/−1) lies 1.85 eV above the valence-band top and 0.82 eV below the conduction-band bottom. It takes more than one electron at once (negative U), and there the charge 0 lies 0.59 eV higher.", "Counting from the valence-band top, the study from r²SCAN's energies, in the same gap, has (+1/−1) at 1.74 eV.", "At a charge of +1, it has 1 S at 1.36 Å, and one Zn atom has moved 0.8 Å away from it. At a charge of −1, it has 2 Zn at 1.69 to 1.74 Å.", "HSE06 often makes so wide a gap too narrow, by a few tenths of an eV or, in the widest, by over 2 eV, so levels may lie further from one edge or both than is given, and one just inside the true gap may be missed."]}, "run_times": {"this_property": ["Our DFT code, r²SCAN single point (12 atoms, 36 k-points): 8 s on 4 vCPUs (AMD EPYC 9R45).", "Our DFT code, HSE06 single point with band energies (12 atoms, 36 k-points, bands at 1 k-point): 87 s on 16 vCPUs (AMD EPYC).", "Our DFT code, r²SCAN single point with band energies (12 atoms, 80 k-points, bands at 4 k-points): 19 s on 4 vCPUs (Intel Xeon).", "Our DFT code, r²SCAN DFPT Γ-point phonons, permittivity and Born charges with their ground state (12 atoms, 4×4×4 k-mesh, 6×6×6 k-mesh for the density and further k-points of its own for the field's response): 2.6 min on 16 vCPUs (AMD EPYC).", "pydefect, finite-size charge corrections, 17 runs: 1 to 3 s each on 4 vCPUs, summing to 36 s.", "Its runs, timed or not, include those on the perfect crystal, and the semilocal search for the defect's structures."]}}